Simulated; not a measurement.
{"material": "amorphous B₂Sr₂O₅ on 4H-SiC", "family": "amorphous insulators on GaN and silicon carbide", "design": {"channel": "4H-SiC", "host": "Sr", "guest": "B", "share": 0.5, "nitrogen": 0}, "what": "one periodic stack of amorphous B₂Sr₂O₅ and 4H-SiC(0001), with two interfaces", "formula": "Sr24B24C120H24O72Si120", "method": "Quenched from the melt with the learned potential PET-MAD, and partly relaxed in r²SCAN with the channel's inner planes held. The barriers use this stack's line-up, HSE06 edges for the channel, and dielectric-dependent PBE0 edges for the vibrating glass. The channel is two mirrored halves, whose backs are capped with hydrogen and face each other across a gap.", "check_against_measurements": {"summary": "Barriers for holes were compared with 18 photoemission values from three groups, mostly of simple oxides on GaN. A change of insulator within one group's values was 0.63 eV off, against 1.03 eV for predicting no change, but among the metal oxides alone it was hardly better than predicting no change. Barriers for electrons failed the same check (1.6 eV off, no better than no change), and oxynitrides, the interface's own dipole and the other properties are unchecked.", "properties": {"barrier for holes": {"bar": "missed, with an error in a change of 0.63 eV, where 0.5 was allowed and predicting no change gives 1.03", "least_change_taken_as_resolved": "0.65 eV"}}, "failed": {"barrier for electrons": "an error in a change of 1.63 eV, against a bar of 0.50 and 1.60 for predicting no change"}}, "known_limit": "Against 12 measured cases on GaN and SiC, ten of this method's conduction edges were within about 0.8 eV, as often high as low. MgO's was about 3 eV too low, and that of an oxide of Al and Ti 1.5 eV too high. So a change in the barrier for electrons between insulators was no better than predicting none.", "caveats": ["By our own rule, a cell is partly crystallised if its cations' strongest Bragg peak is over half a perfect crystal's. Glassy ones have 0.15 to 0.4 of it, and some lie between.", "The hybrid's gaps of these glasses can miss those of real films by about 2 eV either way. Silica's is 9.9 eV against a measured 8.9 (Afanas'ev and Stesmans, 2000), and MgO's barriers on GaN are 2.3 eV for holes and 0.1 for electrons, against a measured 1.2 and 2.8 (Supardan and colleagues, 2019)."], "quench_ps": 13.8, "partly_crystallised": false, "strongest_bragg_peak_of_the_cations": 0.231, "barriers_ev": {"electrons": -0.616, "holes": 4.208}, "r2scan_gap_at_one_k_point_ev": 1.555, "largest_force_left_ev_angstrom": 0.125, "structure_from_learned_potential": {"lattice_angstrom": [[9.228, 5.328, 0.0], [-9.228, 5.328, 0.0], [0.0, 0.0, 49.398]], "sites_fractional": [["Si", 0.0009, 0.4982, 0.5555], ["Si", 0.1714, 0.8355, 0.5576], ["Si", 0.0087, 0.0081, 0.5554], ["Si", 0.169, 0.3317, 0.5542], ["Si", 0.3309, 0.6661, 0.558], ["Si", 0.3318, 0.1712, 0.5543], ["Si", 0.5053, 0.5096, 0.5541], ["Si", 0.6709, 0.832, 0.5532], ["Si", 0.5069, 0.0065, 0.554], ["Si", 0.6721, 0.3428, 0.5547], ["Si", 0.8359, 0.6629, 0.5542], ["Si", 0.8305, 0.1656, 0.5548], ["C", 0.1683, 0.6686, 0.543], ["C", 0.337, 0.0039, 0.5431], ["C", 0.1687, 0.1682, 0.5402], ["C", 0.3347, 0.5024, 0.5426], ["C", 0.502, 0.8345, 0.5432], ["C", 0.5016, 0.3382, 0.5429], ["C", 0.6717, 0.6681, 0.5406], ["C", 0.8368, 0.0014, 0.5425], ["C", 0.6697, 0.1735, 0.5416], ["C", 0.8371, 0.501, 0.5407], ["C", 0.0029, 0.8359, 0.5439], ["C", 0.0006, 0.3304, 0.5426], ["Si", 0.1671, 0.6672, 0.5048], ["Si", 0.3335, 0.0001, 0.5044], ["Si", 0.1668, 0.1668, 0.5031], ["Si", 0.3332, 0.5006, 0.5042], ["Si", 0.4993, 0.8329, 0.5044], ["Si", 0.5001, 0.3342, 0.5041], ["Si", 0.6675, 0.6666, 0.5031], ["Si", 0.8344, 0.0004, 0.504], ["Si", 0.6675, 0.1684, 0.5036], ["Si", 0.8342, 0.5001, 0.5034], ["Si", 0.0008, 0.8337, 0.5047], ["Si", 0.9999, 0.3327, 0.5042], ["C", 0.1667, 0.5, 0.4912], ["C", 0.3333, 0.8333, 0.4912], ["C", 0.1667, 1.0, 0.4912], ["C", 0.3333, 0.3333, 0.4912], ["C", 0.5, 0.6667, 0.4912], ["C", 0.5, 0.1667, 0.4912], ["C", 0.6667, 0.5, 0.4912], ["C", 0.8333, 0.8333, 0.4912], ["C", 0.6667, 1.0, 0.4912], ["C", 0.8333, 0.3333, 0.4912], ["C", 0.0, 0.6667, 0.4912], ["C", 0.0, 0.1667, 0.4912], ["Si", 0.1667, 0.5, 0.4528], ["Si", 0.3333, 0.8333, 0.4528], ["Si", 0.1667, 1.0, 0.4528], ["Si", 0.3333, 0.3333, 0.4528], ["Si", 0.5, 0.6667, 0.4528], ["Si", 0.5, 0.1667, 0.4528], ["Si", 0.6667, 0.5, 0.4528], ["Si", 0.8333, 0.8333, 0.4528], ["Si", 0.6667, 1.0, 0.4528], ["Si", 0.8333, 0.3333, 0.4528], ["Si", 0.0, 0.6667, 0.4528], ["Si", 0.0, 0.1667, 0.4528], ["C", 0.1667, 0.6667, 0.4401], ["C", 0.3333, 0.0, 0.4401], ["C", 0.1667, 0.1667, 0.4401], ["C", 0.3333, 0.5, 0.4401], ["C", 0.5, 0.8333, 0.4401], ["C", 0.5, 0.3333, 0.4401], ["C", 0.6667, 0.6667, 0.4401], ["C", 0.8333, 0.0, 0.4401], ["C", 0.6667, 0.1667, 0.4401], ["C", 0.8333, 0.5, 0.4401], ["C", 0.0, 0.8333, 0.4401], ["C", 0.0, 0.3333, 0.4401], ["Si", 0.1667, 0.6667, 0.4018], ["Si", 0.3333, 0.0, 0.4018], ["Si", 0.1667, 0.1667, 0.4018], ["Si", 0.3333, 0.5, 0.4018], ["Si", 0.5, 0.8333, 0.4018], ["Si", 0.5, 0.3333, 0.4018], ["Si", 0.6667, 0.6667, 0.4018], ["Si", 0.8333, 0.0, 0.4018], ["Si", 0.6667, 0.1667, 0.4018], ["Si", 0.8333, 0.5, 0.4018], ["Si", 0.0, 0.8333, 0.4018], ["Si", 0.0, 0.3333, 0.4018], ["C", 1.0, 0.5, 0.3892], ["C", 0.1667, 0.8333, 0.3892], ["C", 0.0, 0.0, 0.3892], ["C", 0.1667, 0.3333, 0.3892], ["C", 0.3333, 0.6667, 0.3892], ["C", 0.3333, 0.1667, 0.3892], ["C", 0.5, 0.5, 0.3892], ["C", 0.6667, 0.8333, 0.3892], ["C", 0.5, 1.0, 0.3892], ["C", 0.6667, 0.3333, 0.3892], ["C", 0.8333, 0.6667, 0.3892], ["C", 0.8333, 0.1667, 0.3892], ["Si", 1.0, 0.5, 0.3509], ["Si", 0.1667, 0.8333, 0.3509], ["Si", 0.0, 0.0, 0.3509], ["Si", 0.1667, 0.3333, 0.3509], ["Si", 0.3333, 0.6667, 0.3509], ["Si", 0.3333, 0.1667, 0.3509], ["Si", 0.5, 0.5, 0.3509], ["Si", 0.6667, 0.8333, 0.3509], ["Si", 0.5, 1.0, 0.3509], ["Si", 0.6667, 0.3333, 0.3509], ["Si", 0.8333, 0.6667, 0.3509], ["Si", 0.8333, 0.1667, 0.3509], ["C", 0.1667, 0.6667, 0.3381], ["C", 0.3333, 0.0, 0.3381], ["C", 0.1667, 0.1667, 0.3381], ["C", 0.3333, 0.5, 0.3381], ["C", 0.5, 0.8333, 0.3381], ["C", 0.5, 0.3333, 0.3381], ["C", 0.6667, 0.6667, 0.3381], ["C", 0.8333, 0.0, 0.3381], ["C", 0.6667, 0.1667, 0.3381], ["C", 0.8333, 0.5, 0.3381], ["C", 0.0, 0.8333, 0.3381], ["C", 0.0, 0.3333, 0.3381], ["H", 0.1667, 0.6667, 0.3165], ["H", 0.3333, 0.0, 0.3165], ["H", 0.1667, 0.1667, 0.3165], ["H", 0.3333, 0.5, 0.3165], ["H", 0.5, 0.8333, 0.3165], ["H", 0.5, 0.3333, 0.3165], ["H", 0.6667, 0.6667, 0.3165], ["H", 0.8333, 0.0, 0.3165], ["H", 0.6667, 0.1667, 0.3165], ["H", 0.8333, 0.5, 0.3165], ["H", 0.0, 0.8333, 0.3165], ["H", 0.0, 0.3333, 0.3165], ["Si", 0.0027, 0.5046, 0.0004], ["Si", 0.1622, 0.8286, 0.0013], ["Si", 0.0064, 0.0024, 0.9977], ["Si", 0.1709, 0.3374, 0.002], ["Si", 0.3279, 0.6685, 0.002], ["Si", 0.337, 0.1824, 0.0008], ["Si", 0.4984, 0.5041, 0.0008], ["Si", 0.6652, 0.8377, 0.9983], ["Si", 0.4935, 0.0006, 0.9974], ["Si", 0.669, 0.3338, 0.9992], ["Si", 0.8314, 0.6694, 0.9973], ["Si", 0.8405, 0.1709, 0.9969], ["C", 0.1645, 0.6676, 0.0151], ["C", 0.3298, 0.0053, 0.0111], ["C", 0.1667, 0.1693, 0.0135], ["C", 0.3343, 0.5048, 0.0141], ["C", 0.4976, 0.8366, 0.012], ["C", 0.5051, 0.3402, 0.0134], ["C", 0.6661, 0.6704, 0.0117], ["C", 0.8371, 0.0028, 0.0108], ["C", 0.6674, 0.1646, 0.011], ["C", 0.8346, 0.5032, 0.0117], ["C", 0.9981, 0.8335, 0.0121], ["C", 0.0019, 0.3368, 0.0121], ["Si", 0.1659, 0.6666, 0.0521], ["Si", 0.333, 0.0013, 0.0504], ["Si", 0.1661, 0.1662, 0.0512], ["Si", 0.3338, 0.5011, 0.0517], ["Si", 0.5003, 0.8346, 0.0504], ["Si", 0.5013, 0.3346, 0.0512], ["Si", 0.6669, 0.6675, 0.0503], ["Si", 0.8341, 0.0006, 0.0497], ["Si", 0.6669, 0.1656, 0.0498], ["Si", 0.8335, 0.501, 0.0503], ["Si", 0.999, 0.8331, 0.0504], ["Si", 0.9996, 0.3335, 0.0507], ["C", 0.1667, 0.5, 0.0636], ["C", 0.3333, 0.8333, 0.0636], ["C", 0.1667, 1.0, 0.0636], ["C", 0.3333, 0.3333, 0.0636], ["C", 0.5, 0.6667, 0.0636], ["C", 0.5, 0.1667, 0.0636], ["C", 0.6667, 0.5, 0.0636], ["C", 0.8333, 0.8333, 0.0636], ["C", 0.6667, 1.0, 0.0636], ["C", 0.8333, 0.3333, 0.0636], ["C", 0.0, 0.6667, 0.0636], ["C", 0.0, 0.1667, 0.0636], ["Si", 0.1667, 0.5, 0.1019], ["Si", 0.3333, 0.8333, 0.1019], ["Si", 0.1667, 1.0, 0.1019], ["Si", 0.3333, 0.3333, 0.1019], ["Si", 0.5, 0.6667, 0.1019], ["Si", 0.5, 0.1667, 0.1019], ["Si", 0.6667, 0.5, 0.1019], ["Si", 0.8333, 0.8333, 0.1019], ["Si", 0.6667, 1.0, 0.1019], ["Si", 0.8333, 0.3333, 0.1019], ["Si", 0.0, 0.6667, 0.1019], ["Si", 0.0, 0.1667, 0.1019], ["C", 0.1667, 0.6667, 0.1147], ["C", 0.3333, 0.0, 0.1147], ["C", 0.1667, 0.1667, 0.1147], ["C", 0.3333, 0.5, 0.1147], ["C", 0.5, 0.8333, 0.1147], ["C", 0.5, 0.3333, 0.1147], ["C", 0.6667, 0.6667, 0.1147], ["C", 0.8333, 0.0, 0.1147], ["C", 0.6667, 0.1667, 0.1147], ["C", 0.8333, 0.5, 0.1147], ["C", 0.0, 0.8333, 0.1147], ["C", 0.0, 0.3333, 0.1147], ["Si", 0.1667, 0.6667, 0.1529], ["Si", 0.3333, 0.0, 0.1529], ["Si", 0.1667, 0.1667, 0.1529], ["Si", 0.3333, 0.5, 0.1529], ["Si", 0.5, 0.8333, 0.1529], ["Si", 0.5, 0.3333, 0.1529], ["Si", 0.6667, 0.6667, 0.1529], ["Si", 0.8333, 0.0, 0.1529], ["Si", 0.6667, 0.1667, 0.1529], ["Si", 0.8333, 0.5, 0.1529], ["Si", 0.0, 0.8333, 0.1529], ["Si", 0.0, 0.3333, 0.1529], ["C", 1.0, 0.5, 0.1655], ["C", 0.1667, 0.8333, 0.1655], ["C", 0.0, 0.0, 0.1655], ["C", 0.1667, 0.3333, 0.1655], ["C", 0.3333, 0.6667, 0.1655], ["C", 0.3333, 0.1667, 0.1655], ["C", 0.5, 0.5, 0.1655], ["C", 0.6667, 0.8333, 0.1655], ["C", 0.5, 1.0, 0.1655], ["C", 0.6667, 0.3333, 0.1655], ["C", 0.8333, 0.6667, 0.1655], ["C", 0.8333, 0.1667, 0.1655], ["Si", 1.0, 0.5, 0.2039], ["Si", 0.1667, 0.8333, 0.2039], ["Si", 0.0, 0.0, 0.2039], ["Si", 0.1667, 0.3333, 0.2039], ["Si", 0.3333, 0.6667, 0.2039], ["Si", 0.3333, 0.1667, 0.2039], ["Si", 0.5, 0.5, 0.2039], ["Si", 0.6667, 0.8333, 0.2039], ["Si", 0.5, 1.0, 0.2039], ["Si", 0.6667, 0.3333, 0.2039], ["Si", 0.8333, 0.6667, 0.2039], ["Si", 0.8333, 0.1667, 0.2039], ["C", 0.1667, 0.6667, 0.2167], ["C", 0.3333, 0.0, 0.2167], ["C", 0.1667, 0.1667, 0.2167], ["C", 0.3333, 0.5, 0.2167], ["C", 0.5, 0.8333, 0.2167], ["C", 0.5, 0.3333, 0.2167], ["C", 0.6667, 0.6667, 0.2167], ["C", 0.8333, 0.0, 0.2167], ["C", 0.6667, 0.1667, 0.2167], ["C", 0.8333, 0.5, 0.2167], ["C", 0.0, 0.8333, 0.2167], ["C", 0.0, 0.3333, 0.2167], ["H", 0.1667, 0.6667, 0.2383], ["H", 0.3333, 0.0, 0.2383], ["H", 0.1667, 0.1667, 0.2383], ["H", 0.3333, 0.5, 0.2383], ["H", 0.5, 0.8333, 0.2383], ["H", 0.5, 0.3333, 0.2383], ["H", 0.6667, 0.6667, 0.2383], ["H", 0.8333, 0.0, 0.2383], ["H", 0.6667, 0.1667, 0.2383], ["H", 0.8333, 0.5, 0.2383], ["H", 0.0, 0.8333, 0.2383], ["H", 0.0, 0.3333, 0.2383], ["O", 0.6034, 0.246, 0.8131], ["O", 0.2119, 0.9287, 0.6589], ["O", 0.4905, 0.4892, 0.7778], ["Sr", 0.3608, 0.0392, 0.6195], ["B", 0.5905, 0.2836, 0.8744], ["Sr", 0.6689, 0.9482, 0.7288], ["O", 0.407, 0.8321, 0.7424], ["O", 0.085, 0.3212, 0.6867], ["B", 0.1319, 0.4317, 0.6719], ["O", 0.7958, 0.1347, 0.5877], ["O", 0.3971, 0.4975, 0.8337], ["O", 0.2946, 0.0395, 0.7169], ["B", 0.944, 0.6376, 0.7403], ["B", 0.11, 0.941, 0.8114], ["O", 0.8589, 0.4144, 0.8173], ["O", 0.2941, 0.6626, 0.9691], ["O", 0.7954, 0.5095, 0.628], ["Sr", 0.343, 0.9478, 0.8574], ["Sr", 0.83, 0.8609, 0.934], ["O", 0.3456, 0.2264, 0.9679], ["O", 0.6222, 0.6484, 0.908], ["Sr", 0.1128, 0.4185, 0.827], ["O", 0.3219, 0.3577, 0.9285], ["O", 0.656, 0.8387, 0.9655], ["B", 0.8803, 0.8873, 0.724], ["O", 0.9684, 0.8884, 0.6559], ["O", 0.0345, 0.5288, 0.9669], ["B", 0.2266, 0.7593, 0.9078], ["B", 0.5348, 0.6005, 0.8278], ["B", 0.0627, 0.8385, 0.6618], ["O", 0.8213, 0.6338, 0.5871], ["O", 0.0373, 0.0448, 0.5883], ["O", 0.1565, 0.213, 0.8452], ["Sr", 0.4679, 0.7033, 0.9338], ["O", 0.2004, 0.3445, 0.9693], ["O", 0.8655, 0.189, 0.9641], ["B", 0.175, 0.1802, 0.5995], ["Sr", 0.3324, 0.4835, 0.6215], ["B", 0.3322, 0.3527, 0.9569], ["O", 0.6794, 0.3678, 0.5878], ["O", 0.999, 0.8625, 0.8284], ["O", 0.186, 0.5408, 0.6565], ["B", 0.7224, 0.3294, 0.8283], ["Sr", 0.7173, 0.319, 0.77], ["B", 0.6275, 0.9491, 0.8822], ["O", 0.4772, 0.2122, 0.7469], ["O", 0.0802, 0.9725, 0.7845], ["O", 0.3076, 0.1774, 0.5872], ["O", 0.1764, 0.6624, 0.9291], ["Sr", 0.7782, 0.8892, 0.8309], ["O", 0.6591, 0.0544, 0.6283], ["O", 0.0392, 0.268, 0.7836], ["O", 0.4543, 0.2285, 0.8636], ["Sr", 0.1575, 0.1173, 0.6796], ["Sr", 0.7603, 0.6439, 0.6634], ["O", 0.8994, 0.8529, 0.7516], ["O", 0.1769, 0.4712, 0.8789], ["B", 0.9509, 0.9444, 0.7729], ["O", 0.3022, 0.5743, 0.7338], ["O", 0.6694, 0.3293, 0.9668], ["O", 0.1862, 0.192, 0.6278], ["O", 0.0786, 0.724, 0.7396], ["Sr", 0.557, 0.5174, 0.7298], ["Sr", 0.0792, 0.3712, 0.9333], ["O", 0.4687, 0.9949, 0.9647], ["B", 0.9112, 0.1565, 0.7755], ["Sr", 0.4198, 0.4482, 0.8827], ["Sr", 0.2466, 0.0141, 0.9428], ["B", 0.6146, 0.6822, 0.601], ["O", 0.812, 0.5378, 0.7411], ["O", 0.6794, 0.8133, 0.5865], ["O", 0.5557, 0.6984, 0.8055], ["O", 0.015, 0.7014, 0.6714], ["O", 0.3259, 0.654, 0.5903], ["Sr", 0.392, 0.2753, 0.8158], ["Sr", 0.663, 0.1506, 0.938], ["O", 0.1753, 0.3102, 0.5871], ["Sr", 0.2871, 0.9489, 0.7627], ["O", 0.7145, 0.3489, 0.8566], ["O", 0.823, 0.6731, 0.9646], ["O", 0.1835, 0.8461, 0.5901], ["B", 0.5214, 0.6261, 0.7807], ["O", 0.4974, 0.5753, 0.681], ["O", 0.1465, 0.6437, 0.8517], ["O", 0.2544, 0.9927, 0.8149], ["O", 0.9388, 0.0369, 0.8724], ["O", 0.6577, 0.6264, 0.8407], ["O", 0.9579, 0.0289, 0.7168], ["O", 0.4676, 0.4893, 0.9673], ["O", 0.0303, 0.002, 0.9651], ["B", 0.2054, 0.6059, 0.8726], ["O", 0.4957, 0.8095, 0.6879], ["O", 0.8744, 0.0077, 0.7836], ["O", 0.6506, 0.9546, 0.9072], ["O", 0.8139, 0.163, 0.7586], ["O", 0.2082, 0.8716, 0.9023], ["B", 0.7677, 0.4989, 0.6017], ["O", 0.6237, 0.6868, 0.6277], ["Sr", 0.0699, 0.6406, 0.6219], ["B", 0.3728, 0.1791, 0.7268], ["B", 0.1636, 0.6662, 0.959], ["Sr", 0.8943, 0.6178, 0.8479], ["O", 0.5275, 0.7117, 0.758], ["B", 0.3983, 0.7005, 0.7448], ["Sr", 0.8504, 0.9807, 0.6239], ["O", 0.3091, 0.7274, 0.889], ["O", 0.158, 0.793, 0.9681], ["Sr", 0.1425, 0.3191, 0.736], ["O", 0.3376, 0.2821, 0.7181], ["O", 0.7651, 0.7787, 0.711], ["O", 0.6189, 0.2883, 0.9012], ["B", 0.4972, 0.6932, 0.684], ["B", 0.0517, 0.1237, 0.8597], ["O", 0.9859, 0.4824, 0.5872], ["Sr", 0.2501, 0.7972, 0.6983], ["B", 0.6633, 0.0767, 0.6023], ["O", 0.5328, 0.0299, 0.5872], ["O", 0.6006, 0.9477, 0.8572], ["Sr", 0.6477, 0.4799, 0.9355], ["O", 0.5282, 0.5476, 0.5874]]}, "structure_after_r2scan": {"lattice_angstrom": [[9.228, 5.328, 0.0], [-9.228, 5.328, 0.0], [0.0, 0.0, 49.398]], "sites_fractional": [["Si", 0.9982, 0.4953, 0.5552], ["Si", 0.1689, 0.833, 0.5572], ["Si", 0.0064, 0.0053, 0.555], ["Si", 0.1667, 0.3292, 0.5542], ["Si", 0.3283, 0.6637, 0.5579], ["Si", 0.3302, 0.1691, 0.5542], ["Si", 0.5035, 0.507, 0.5538], ["Si", 0.6692, 0.8299, 0.5533], ["Si", 0.5056, 0.0044, 0.5539], ["Si", 0.6701, 0.3399, 0.5542], ["Si", 0.8343, 0.6608, 0.554], ["Si", 0.829, 0.1636, 0.5547], ["C", 0.1662, 0.6663, 0.543], ["C", 0.3356, 0.002, 0.5433], ["C", 0.1672, 0.1664, 0.5403], ["C", 0.3329, 0.5003, 0.5428], ["C", 0.5003, 0.8323, 0.5435], ["C", 0.4999, 0.336, 0.5429], ["C", 0.6703, 0.6665, 0.5407], ["C", 0.8351, 0.9995, 0.5426], ["C", 0.6684, 0.1713, 0.5416], ["C", 0.8354, 0.4992, 0.5406], ["C", 0.0011, 0.8339, 0.5439], ["C", 0.9992, 0.3286, 0.5427], ["Si", 0.1667, 0.6667, 0.5047], ["Si", 0.3334, 0.9999, 0.5043], ["Si", 0.1665, 0.1665, 0.5031], ["Si", 0.3328, 0.5002, 0.5042], ["Si", 0.4991, 0.8324, 0.5044], ["Si", 0.4997, 0.3338, 0.504], ["Si", 0.6674, 0.6664, 0.5031], ["Si", 0.8341, 0.0, 0.5039], ["Si", 0.6674, 0.1682, 0.5036], ["Si", 0.8339, 0.4999, 0.5033], ["Si", 0.0003, 0.8331, 0.5045], ["Si", 0.9996, 0.3322, 0.5041], ["C", 0.1667, 0.5, 0.4912], ["C", 0.3333, 0.8333, 0.4912], ["C", 0.1667, 1.0, 0.4912], ["C", 0.3333, 0.3333, 0.4912], ["C", 0.5, 0.6667, 0.4912], ["C", 0.5, 0.1667, 0.4912], ["C", 0.6667, 0.5, 0.4912], ["C", 0.8333, 0.8333, 0.4912], ["C", 0.6667, 1.0, 0.4912], ["C", 0.8333, 0.3333, 0.4912], ["C", 0.0, 0.6667, 0.4912], ["C", 0.0, 0.1667, 0.4912], ["Si", 0.1667, 0.5, 0.4528], ["Si", 0.3333, 0.8333, 0.4528], ["Si", 0.1667, 1.0, 0.4528], ["Si", 0.3333, 0.3333, 0.4528], ["Si", 0.5, 0.6667, 0.4528], ["Si", 0.5, 0.1667, 0.4528], ["Si", 0.6667, 0.5, 0.4528], ["Si", 0.8333, 0.8333, 0.4528], ["Si", 0.6667, 1.0, 0.4528], ["Si", 0.8333, 0.3333, 0.4528], ["Si", 0.0, 0.6667, 0.4528], ["Si", 0.0, 0.1667, 0.4528], ["C", 0.1667, 0.6667, 0.4401], ["C", 0.3333, 0.0, 0.4401], ["C", 0.1667, 0.1667, 0.4401], ["C", 0.3333, 0.5, 0.4401], ["C", 0.5, 0.8333, 0.4401], ["C", 0.5, 0.3333, 0.4401], ["C", 0.6667, 0.6667, 0.4401], ["C", 0.8333, 0.0, 0.4401], ["C", 0.6667, 0.1667, 0.4401], ["C", 0.8333, 0.5, 0.4401], ["C", 0.0, 0.8333, 0.4401], ["C", 0.0, 0.3333, 0.4401], ["Si", 0.1667, 0.6667, 0.4018], ["Si", 0.3333, 0.0, 0.4018], ["Si", 0.1667, 0.1667, 0.4018], ["Si", 0.3333, 0.5, 0.4018], ["Si", 0.5, 0.8333, 0.4018], ["Si", 0.5, 0.3333, 0.4018], ["Si", 0.6667, 0.6667, 0.4018], ["Si", 0.8333, 0.0, 0.4018], ["Si", 0.6667, 0.1667, 0.4018], ["Si", 0.8333, 0.5, 0.4018], ["Si", 0.0, 0.8333, 0.4018], ["Si", 0.0, 0.3333, 0.4018], ["C", 1.0, 0.5, 0.3892], ["C", 0.1667, 0.8333, 0.3892], ["C", 0.0, 0.0, 0.3892], ["C", 0.1667, 0.3333, 0.3892], ["C", 0.3333, 0.6667, 0.3892], ["C", 0.3333, 0.1667, 0.3892], ["C", 0.5, 0.5, 0.3892], ["C", 0.6667, 0.8333, 0.3892], ["C", 0.5, 1.0, 0.3892], ["C", 0.6667, 0.3333, 0.3892], ["C", 0.8333, 0.6667, 0.3892], ["C", 0.8333, 0.1667, 0.3892], ["Si", 1.0, 0.5, 0.3509], ["Si", 0.1667, 0.8333, 0.3509], ["Si", 0.0, 0.0, 0.3509], ["Si", 0.1667, 0.3333, 0.3509], ["Si", 0.3333, 0.6667, 0.3509], ["Si", 0.3333, 0.1667, 0.3509], ["Si", 0.5, 0.5, 0.3509], ["Si", 0.6667, 0.8333, 0.3509], ["Si", 0.5, 1.0, 0.3509], ["Si", 0.6667, 0.3333, 0.3509], ["Si", 0.8333, 0.6667, 0.3509], ["Si", 0.8333, 0.1667, 0.3509], ["C", 0.1667, 0.6667, 0.3381], ["C", 0.3333, 0.0, 0.3381], ["C", 0.1667, 0.1667, 0.3381], ["C", 0.3333, 0.5, 0.3381], ["C", 0.5, 0.8333, 0.3381], ["C", 0.5, 0.3333, 0.3381], ["C", 0.6667, 0.6667, 0.3381], ["C", 0.8333, 0.0, 0.3381], ["C", 0.6667, 0.1667, 0.3381], ["C", 0.8333, 0.5, 0.3381], ["C", 0.0, 0.8333, 0.3381], ["C", 0.0, 0.3333, 0.3381], ["H", 0.1667, 0.6667, 0.3165], ["H", 0.3333, 0.0, 0.3165], ["H", 0.1667, 0.1667, 0.3165], ["H", 0.3333, 0.5, 0.3165], ["H", 0.5, 0.8333, 0.3165], ["H", 0.5, 0.3333, 0.3165], ["H", 0.6667, 0.6667, 0.3165], ["H", 0.8333, 0.0, 0.3165], ["H", 0.6667, 0.1667, 0.3165], ["H", 0.8333, 0.5, 0.3165], ["H", 0.0, 0.8333, 0.3165], ["H", 0.0, 0.3333, 0.3165], ["Si", 0.0011, 0.5014, 0.0009], ["Si", 0.1611, 0.8251, 0.0012], ["Si", 0.0061, 0.0003, 0.9979], ["Si", 0.1701, 0.3349, 0.0026], ["Si", 0.3274, 0.6661, 0.0024], ["Si", 0.3359, 0.1789, 0.001], ["Si", 0.4977, 0.5016, 0.0015], ["Si", 0.6639, 0.8341, 0.9986], ["Si", 0.493, 0.9982, 0.9979], ["Si", 0.6682, 0.3316, 0.9993], ["Si", 0.8306, 0.6669, 0.9977], ["Si", 0.8384, 0.1675, 0.9973], ["C", 0.1638, 0.6652, 0.0152], ["C", 0.3284, 0.0023, 0.011], ["C", 0.166, 0.1669, 0.0136], ["C", 0.3335, 0.5029, 0.0143], ["C", 0.4972, 0.8343, 0.012], ["C", 0.5043, 0.3374, 0.0134], ["C", 0.6655, 0.6681, 0.0119], ["C", 0.8359, 1.0, 0.0106], ["C", 0.6666, 0.1629, 0.0111], ["C", 0.8335, 0.5009, 0.0117], ["C", 0.9978, 0.8312, 0.0119], ["C", 0.0007, 0.3339, 0.0121], ["Si", 0.1657, 0.6662, 0.0522], ["Si", 0.3323, 0.0007, 0.0504], ["Si", 0.1659, 0.1657, 0.0513], ["Si", 0.3337, 0.5009, 0.0519], ["Si", 0.5001, 0.834, 0.0506], ["Si", 0.5012, 0.3341, 0.0512], ["Si", 0.6667, 0.667, 0.0505], ["Si", 0.8339, 0.0, 0.0498], ["Si", 0.6668, 0.1652, 0.05], ["Si", 0.8334, 0.5005, 0.0504], ["Si", 0.999, 0.8327, 0.0504], ["Si", 0.9994, 0.3329, 0.0508], ["C", 0.1667, 0.5, 0.0636], ["C", 0.3333, 0.8333, 0.0636], ["C", 0.1667, 1.0, 0.0636], ["C", 0.3333, 0.3333, 0.0636], ["C", 0.5, 0.6667, 0.0636], ["C", 0.5, 0.1667, 0.0636], ["C", 0.6667, 0.5, 0.0636], ["C", 0.8333, 0.8333, 0.0636], ["C", 0.6667, 1.0, 0.0636], ["C", 0.8333, 0.3333, 0.0636], ["C", 0.0, 0.6667, 0.0636], ["C", 0.0, 0.1667, 0.0636], ["Si", 0.1667, 0.5, 0.1019], ["Si", 0.3333, 0.8333, 0.1019], ["Si", 0.1667, 1.0, 0.1019], ["Si", 0.3333, 0.3333, 0.1019], ["Si", 0.5, 0.6667, 0.1019], ["Si", 0.5, 0.1667, 0.1019], ["Si", 0.6667, 0.5, 0.1019], ["Si", 0.8333, 0.8333, 0.1019], ["Si", 0.6667, 1.0, 0.1019], ["Si", 0.8333, 0.3333, 0.1019], ["Si", 0.0, 0.6667, 0.1019], ["Si", 0.0, 0.1667, 0.1019], ["C", 0.1667, 0.6667, 0.1147], ["C", 0.3333, 0.0, 0.1147], ["C", 0.1667, 0.1667, 0.1147], ["C", 0.3333, 0.5, 0.1147], ["C", 0.5, 0.8333, 0.1147], ["C", 0.5, 0.3333, 0.1147], ["C", 0.6667, 0.6667, 0.1147], ["C", 0.8333, 0.0, 0.1147], ["C", 0.6667, 0.1667, 0.1147], ["C", 0.8333, 0.5, 0.1147], ["C", 0.0, 0.8333, 0.1147], ["C", 0.0, 0.3333, 0.1147], ["Si", 0.1667, 0.6667, 0.1529], ["Si", 0.3333, 0.0, 0.1529], ["Si", 0.1667, 0.1667, 0.1529], ["Si", 0.3333, 0.5, 0.1529], ["Si", 0.5, 0.8333, 0.1529], ["Si", 0.5, 0.3333, 0.1529], ["Si", 0.6667, 0.6667, 0.1529], ["Si", 0.8333, 0.0, 0.1529], ["Si", 0.6667, 0.1667, 0.1529], ["Si", 0.8333, 0.5, 0.1529], ["Si", 0.0, 0.8333, 0.1529], ["Si", 0.0, 0.3333, 0.1529], ["C", 1.0, 0.5, 0.1655], ["C", 0.1667, 0.8333, 0.1655], ["C", 0.0, 0.0, 0.1655], ["C", 0.1667, 0.3333, 0.1655], ["C", 0.3333, 0.6667, 0.1655], ["C", 0.3333, 0.1667, 0.1655], ["C", 0.5, 0.5, 0.1655], ["C", 0.6667, 0.8333, 0.1655], ["C", 0.5, 1.0, 0.1655], ["C", 0.6667, 0.3333, 0.1655], ["C", 0.8333, 0.6667, 0.1655], ["C", 0.8333, 0.1667, 0.1655], ["Si", 1.0, 0.5, 0.2039], ["Si", 0.1667, 0.8333, 0.2039], ["Si", 0.0, 0.0, 0.2039], ["Si", 0.1667, 0.3333, 0.2039], ["Si", 0.3333, 0.6667, 0.2039], ["Si", 0.3333, 0.1667, 0.2039], ["Si", 0.5, 0.5, 0.2039], ["Si", 0.6667, 0.8333, 0.2039], ["Si", 0.5, 1.0, 0.2039], ["Si", 0.6667, 0.3333, 0.2039], ["Si", 0.8333, 0.6667, 0.2039], ["Si", 0.8333, 0.1667, 0.2039], ["C", 0.1667, 0.6667, 0.2167], ["C", 0.3333, 0.0, 0.2167], ["C", 0.1667, 0.1667, 0.2167], ["C", 0.3333, 0.5, 0.2167], ["C", 0.5, 0.8333, 0.2167], ["C", 0.5, 0.3333, 0.2167], ["C", 0.6667, 0.6667, 0.2167], ["C", 0.8333, 0.0, 0.2167], ["C", 0.6667, 0.1667, 0.2167], ["C", 0.8333, 0.5, 0.2167], ["C", 0.0, 0.8333, 0.2167], ["C", 0.0, 0.3333, 0.2167], ["H", 0.1667, 0.6667, 0.2383], ["H", 0.3333, 0.0, 0.2383], ["H", 0.1667, 0.1667, 0.2383], ["H", 0.3333, 0.5, 0.2383], ["H", 0.5, 0.8333, 0.2383], ["H", 0.5, 0.3333, 0.2383], ["H", 0.6667, 0.6667, 0.2383], ["H", 0.8333, 0.0, 0.2383], ["H", 0.6667, 0.1667, 0.2383], ["H", 0.8333, 0.5, 0.2383], ["H", 0.0, 0.8333, 0.2383], ["H", 0.0, 0.3333, 0.2383], ["O", 0.5554, 0.1624, 0.8155], ["O", 0.2025, 0.9108, 0.6578], ["O", 0.5129, 0.4597, 0.7778], ["Sr", 0.3545, 0.0302, 0.618], ["B", 0.5577, 0.2414, 0.8752], ["Sr", 0.6466, 0.908, 0.7322], ["O", 0.3713, 0.7743, 0.7441], ["O", 0.086, 0.3067, 0.6865], ["B", 0.1363, 0.4223, 0.6732], ["O", 0.7938, 0.1319, 0.588], ["O", 0.352, 0.4209, 0.8318], ["O", 0.2616, 0.9896, 0.7177], ["B", 0.9062, 0.5632, 0.7347], ["B", 0.0732, 0.8757, 0.8148], ["O", 0.8082, 0.3436, 0.8171], ["O", 0.2927, 0.6585, 0.9693], ["O", 0.7936, 0.5014, 0.6275], ["Sr", 0.3523, 0.9112, 0.857], ["Sr", 0.8322, 0.8587, 0.9354], ["O", 0.3441, 0.2216, 0.9678], ["O", 0.615, 0.6373, 0.9058], ["Sr", 0.084, 0.3532, 0.8286], ["O", 0.324, 0.357, 0.9291], ["O", 0.6526, 0.8301, 0.9657], ["B", 0.8803, 0.8733, 0.7261], ["O", 0.9603, 0.8762, 0.6566], ["O", 0.0326, 0.5228, 0.9673], ["B", 0.2295, 0.7365, 0.9072], ["B", 0.491, 0.5258, 0.8276], ["B", 0.0532, 0.8233, 0.6614], ["O", 0.8198, 0.6298, 0.5872], ["O", 0.0341, 0.0405, 0.5882], ["O", 0.1036, 0.1353, 0.8447], ["Sr", 0.4632, 0.6828, 0.9354], ["O", 0.2007, 0.3414, 0.9697], ["O", 0.8598, 0.1826, 0.9641], ["B", 0.1703, 0.174, 0.5991], ["Sr", 0.3292, 0.4794, 0.62], ["B", 0.3312, 0.3478, 0.9576], ["O", 0.6768, 0.3633, 0.5875], ["O", 0.9511, 0.7817, 0.8278], ["O", 0.1925, 0.5379, 0.6595], ["B", 0.6776, 0.2522, 0.8294], ["Sr", 0.663, 0.2679, 0.7719], ["B", 0.6262, 0.913, 0.8843], ["O", 0.4142, 0.1426, 0.7532], ["O", 0.063, 0.9511, 0.7914], ["O", 0.3039, 0.1735, 0.5874], ["O", 0.1711, 0.6457, 0.9289], ["Sr", 0.7404, 0.8124, 0.8333], ["O", 0.6563, 0.0503, 0.6285], ["O", 0.0092, 0.2147, 0.7835], ["O", 0.4216, 0.1785, 0.8644], ["Sr", 0.1535, 0.1046, 0.6764], ["Sr", 0.7524, 0.6281, 0.6615], ["O", 0.9522, 0.8587, 0.7504], ["O", 0.1556, 0.4181, 0.8803], ["B", 0.9498, 0.9213, 0.7741], ["O", 0.2921, 0.5187, 0.7365], ["O", 0.6689, 0.3259, 0.9668], ["O", 0.1799, 0.1833, 0.6279], ["O", 0.0413, 0.6455, 0.7352], ["Sr", 0.5289, 0.4799, 0.7289], ["Sr", 0.0691, 0.357, 0.9351], ["O", 0.4681, 0.992, 0.9651], ["B", 0.8767, 0.1079, 0.7761], ["Sr", 0.4139, 0.4197, 0.8841], ["Sr", 0.2518, 0.0071, 0.9431], ["B", 0.6114, 0.678, 0.6009], ["O", 0.772, 0.4712, 0.7358], ["O", 0.6777, 0.8098, 0.5869], ["O", 0.5168, 0.637, 0.8077], ["O", 0.0041, 0.6861, 0.6711], ["O", 0.3196, 0.6504, 0.5906], ["Sr", 0.3441, 0.1947, 0.8167], ["Sr", 0.6569, 0.1443, 0.9385], ["O", 0.1714, 0.3052, 0.5873], ["Sr", 0.2271, 0.8766, 0.7621], ["O", 0.6785, 0.2712, 0.8579], ["O", 0.8208, 0.6694, 0.9649], ["O", 0.1789, 0.8409, 0.5899], ["B", 0.512, 0.5829, 0.7818], ["O", 0.4887, 0.5494, 0.6809], ["O", 0.0983, 0.5688, 0.8529], ["O", 0.2128, 0.9111, 0.8189], ["O", 0.9134, 0.9634, 0.8771], ["O", 0.6091, 0.5457, 0.8416], ["O", 0.9334, 0.0119, 0.7178], ["O", 0.4671, 0.4856, 0.9679], ["O", 0.031, 0.0001, 0.9652], ["B", 0.173, 0.548, 0.8733], ["O", 0.4849, 0.7807, 0.6893], ["O", 0.8432, 0.9558, 0.7805], ["O", 0.647, 0.9424, 0.909], ["O", 0.773, 0.1199, 0.7625], ["O", 0.2477, 0.868, 0.9028], ["B", 0.7666, 0.4935, 0.601], ["O", 0.6172, 0.6803, 0.6279], ["Sr", 0.0724, 0.6362, 0.6203], ["B", 0.3332, 0.1244, 0.7298], ["B", 0.1613, 0.6583, 0.9593], ["Sr", 0.8559, 0.5426, 0.849], ["O", 0.5093, 0.6716, 0.7606], ["B", 0.3762, 0.6504, 0.747], ["Sr", 0.847, 0.9776, 0.623], ["O", 0.2817, 0.6786, 0.8866], ["O", 0.1558, 0.7864, 0.9677], ["Sr", 0.1119, 0.2681, 0.7359], ["O", 0.3155, 0.2364, 0.7196], ["O", 0.7565, 0.7557, 0.7177], ["O", 0.5921, 0.2851, 0.9011], ["B", 0.4857, 0.6658, 0.6839], ["B", 0.0147, 0.0507, 0.8621], ["O", 0.9799, 0.4761, 0.587], ["Sr", 0.234, 0.7675, 0.6957], ["B", 0.6613, 0.0743, 0.6023], ["O", 0.5311, 0.0274, 0.5874], ["O", 0.5948, 0.896, 0.8593], ["Sr", 0.6437, 0.4774, 0.9369], ["O", 0.5253, 0.5444, 0.5874]]}, "definitions": "The barrier for holes is the channel's valence edge less the insulator's, and that for electrons is the insulator's conduction edge less the channel's. By our own rule, the glass's valence edge passes over one filled level for every 20 anions, which in oxides usually puts it 0.2 to 0.7 eV under the highest, and with nitrogen can put it further. Its conduction edge passes over up to as many empty levels that are spread over fewer than ten atoms.", "run_times": ["r²SCAN and HSE06 on the channel's crystal (8 atoms): 8 s on 16 vCPUs (Intel Xeon).", "melt, quench and vibrations of the glass with PET-MAD, 6 runs (117 atoms): 2,378 to 2,568 s each on 4 vCPUs (AMD EPYC).", "r²SCAN relaxation of the glass in the DFT code, 6 runs (117 atoms): 240 to 799 s each on 16 vCPUs (AMD EPYC, Intel Xeon).", "levels of the glass in the DFT code, once with HSE06 and twice with dielectric-dependent PBE0, 6 runs (117 atoms): 255 to 711 s each on 16 vCPUs (AMD EPYC, Intel Xeon).", "melt and quench of the insulator on the channel with PET-MAD, 10 runs (288 atoms): 840 to 2,467 s each on 16 vCPUs (AMD EPYC, Intel Xeon).", "r²SCAN relaxation of the stack in the DFT code, 10 runs (384 atoms): 297 to 663 s each on 16 vCPUs (AMD EPYC, Intel Xeon)."]}